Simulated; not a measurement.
{"formula": "Cs(NH3)2Te", "space_group": "C2/c", "property": "Bader charges", "method": {"name": "r²SCAN+rVV10, with Bader's analysis of the density", "program": "our DFT code", "known_error": "In our tests on over 100 crystals, our DFT code's and VASP's mean charges of an element differed by 0.01 e in the median, and by about 0.3 e at most, in perchlorates, where our DFT code's match a calculation with all the electrons."}, "notes": ["A Bader charge is not an oxidation state: in a salt it's usually smaller, and in an alloy it also counts how the atoms share the space.", "Our own script averages the atoms' charges, and gives any maximum of the density on a bond between two like atoms of a non-metal or metalloid to those atoms.", "Electrons between the atoms, as in an electride, count as an atom's unless the density has a maximum there.", "The values leave out spin–orbit coupling."], "caution": "The crystal's structure or ground state is in some doubt; see the notes after the results.", "structure": {"cell": {"a": 10.355, "b": 9.842, "c": 5.842, "beta": 97.3}, "sites": [["Cs", "4e", 0, 0.1608, 0.25], ["N", "8f", 0.1834, 0.1105, 0.8198], ["H", "8f", 0.1489, 0.2073, 0.7896], ["H", "8f", 0.2322, 0.0831, 0.686], ["H", "8f", 0.2439, 0.3853, 0.0443], ["Te", "4e", 0, 0.5444, 0.25]], "relaxed_in": "r²SCAN+rVV10", "starting_structure": "a calculated one from the Alexandria database"}, "values": {"mean_charges_e": {"Cs": 0.85, "N": -1.21, "H": 0.38, "Te": -0.68}, "mean_basin_volumes_Å3": {"Cs": 38.3, "N": 18.9, "H": 4.2, "Te": 45.4}}, "ground_state": {"method": "r²SCAN+rVV10", "program": "our DFT code", "energy_above_hull_meV_per_atom": 18, "magnetic_order": "none"}, "notes_on_the_results": {"notes": ["The remaining notes are on the crystal's structure and ground state.", "The ground state's bands, in r²SCAN+rVV10, touch or overlap only slightly, and that functional can close a real gap."]}, "run_times": {"this_property": ["Our DFT code, r²SCAN+rVV10 single point with Bader charges (20 atoms, 147 k-points): 11 s on 16 vCPUs (Intel Xeon)."]}}